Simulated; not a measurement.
{"formula": "InPu2F8", "space_group": "Cm", "property": "magnetic ground state among collinear orders", "method": {"name": "r²SCAN+U (U = 1 eV on Pu)", "program": "dft", "known_error": "Our tests don't give its error for the magnetic order of a compound of Np or Pu, and it can choose the wrong order, or give one to a crystal that really has none."}, "notes": ["The moments are spins alone, and a site's is that within a sphere whose radius is about 0.4 of its atom's shortest bond.", "The values with spin–orbit coupling rest on a further run, with no atom moved and the spins started along c. All the others leave it out. A small change in an actinide's spin doesn't show that the coupling matters little.", "The polarisation is averaged over about 0.1 eV.", "The moments on plutonium are the spins alone, without the orbital moment, which opposes the spin and is usually as large or larger. The real moments on plutonium, and their order, may be quite different, or they may vanish. With five 5f electrons plutonium's real moment is about 1 μB at most, and with six it is zero, so a larger spin here doesn't mean a larger real moment."], "caution": "Some of these results are doubtful; see the notes after them.", "values": {"magnetic_order": "ferromagnetic", "kind_of_order_is_decided_in_this_method": false, "net_moment_μB_per_formula_unit": 9.0, "magnetisation_T": 0.6, "site_moments_μB": {"Pu": 4.03}, "spin_polarisation_at_fermi_level_percent": 100, "whole_band_gap_of_the_insulating_spin_eV": 3.2, "with_spin_orbit": {"sizes_of_spin_moments_μB": {"Pu": 3.87}, "net_spin_moment_μB_per_formula_unit": 8.68}, "without_it_on_the_same_k_points": {"sizes_of_spin_moments_μB": {"Pu": 4.03}, "net_spin_moment_μB_per_formula_unit": 9.0}, "list_of_orders": [{"order": "parallel spins", "energy_meV_per_magnetic_atom": 0}, {"order": "spins opposed in none of the Pu–Pu pairs at 3.88 Å, none at 3.94 Å and all at 4.44 Å", "energy_meV_per_magnetic_atom": 1.2}, {"order": "spins opposed in none of the Pu–Pu pairs at 3.88 Å, half at 3.94 Å and half at 4.44 Å", "energy_meV_per_magnetic_atom": 1.2}, {"order": "spins opposed in none of the Pu–Pu pairs at 3.88 Å, all at 3.94 Å and none at 4.44 Å", "energy_meV_per_magnetic_atom": 1.6}]}, "structure": {"cell": {"a": 7.145, "b": 11.061, "c": 4.44, "beta": 98.67}, "sites": [["In", "2a", 0, 0, 0], ["Pu", "4b", 0.0122, 0.3246, 0.4373], ["F", "2a", 0.403, 0, 0.1877], ["F", "2a", 0.6151, 0, 0.7027], ["F", "4b", 0.0105, 0.2667, 0.9406], ["F", "4b", 0.2012, 0.1512, 0.5076], ["F", "4b", 0.3196, 0.3536, 0.3557]], "relaxed_in": "r²SCAN+U (U = 1 eV on Pu)", "starting_structure": "a calculated one from the Alexandria database"}, "ground_state": {"method": "r²SCAN+U", "program": "dft", "energy_above_hull_meV_per_atom": 131}, "notes_on_the_results": {"notes": ["By their coarse meshes of k-points, the list's energies can be several meV off.", "The magnetic order is undecided, since the lowest states are too close to rank with confidence. One of them has opposed spins and no net moment, and the values are for another. The pairs that F bridges at over 140° are Pu–F–Pu at 4.44 Å (148°).", "This is the lowest state found from ten collinear starts. The list's distances and energies, per Pu, are from rougher runs with fewer k-points, on the structure relaxed from parallel spins. With the full k-points, and relaxed only where that promised a gain, the best other state lies 1.7 meV per Pu higher. The list leaves out further states, from +4.2 up.", "The electrons with a U may settle in several states, and this is the lowest that a search found in this cell.", "The ground state's Fermi level lies less than 0.1 eV above a gap of about 0.9 eV, with 1 electron between them for every 11 atoms, and less than 0.1 eV below a gap of about 0.7 eV, with 1 hole between them for every 11 atoms. It is a half-metal, with its gap in the minority spin.", "The crystal comes out as a metal with its U, which suits insulators: a U favours moments, and an order of charges or orbitals that would open a gap can be missed."]}}